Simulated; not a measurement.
{"title": "SiH₄(g) + H* → SiH₃* + H₂(g), at a surface Ge atom on H-covered Ge(001)-2×1", "sort": "exchange with a surface group", "process": "epitaxy on Ge from the vapour, or its doping, pretreatment or contamination", "equation": "SiH₄(g) + H* → SiH₃* + H₂(g)", "surface": "H-covered Ge(001)-2×1: rows of dimers, eight to a cell. Each dangling bond bears H. The site is a surface Ge atom. In the equation, * marks a group on the surface.", "molecules": ["silane"], "series": [{"series": "exchange with a surface group, as the crystal changes (reaction: SiH₄(g) + H* → SiH₃* + H₂(g); face: (001)-2×1; cover of the other sites: H)", "what_changes": "the crystal", "here": "Ge, at a surface Ge atom"}, {"series": "exchange with a surface group, as the reaction changes (crystal: Ge; face: (001)-2×1; cover of the other sites: H; at a surface Ge atom)", "what_changes": "the reaction", "here": "SiH₄(g) + H* → SiH₃* + H₂(g)"}, {"series": "exchange with a surface group, as the face changes (reaction: SiH₄(g) + H* → SiH₃* + H₂(g); crystal: Ge; cover of the other sites: H; at a surface Ge atom)", "what_changes": "the face", "here": "(001)-2×1"}, {"series": "exchange with a surface group, as the site's atoms change (reaction: SiH₄(g) + H* → SiH₃* + H₂(g); crystal: Ge; face: (001)-2×1; cover of the other sites: H)", "what_changes": "the site's atoms", "here": "at a surface Ge atom"}], "method": {"slab": "The slab has 7 atomic layers, and was built at the bulk's r²SCAN+rVV10 lattice constants. Its lowest two layers are held, as is the underside's ending of H. The top's reconstruction and cover were chosen, and weren't tested against others. For this record DFT relaxed all but the 64 held atoms of the slab's 160 (Ge₁₁₂H₄₈), in a periodic cell of 16.00 by 16.00 Å at 90° (2.56 nm²) that is 30 Å high.", "dft": "Plane-wave PAW DFT in our DFT code, with a cutoff of 510 eV (around which the plane waves fade out), the single k-point (0.25, 0.25), Gaussian smearing of 0.02 eV and a dipole correction. Each gas is one molecule in a box, at the same cutoff. Structures were converged on r²SCAN+rVV10's own forces, to 0.03 eV/Å unless a doubt says otherwise, by our optimiser, in which a learned potential only chooses the next point. Each energy is then a single point with a search for lower electronic states, magnetic ones included. The values in HSE06-D3(BJ), rev-vdW-DF2, RPBE and ωB97M-V are such single points on r²SCAN+rVV10's structures, and not those methods' own minima or saddles. RPBE has no dispersion term, so can put a state that dispersion binds, as it does a large adsorbed molecule, far too high.", "search": "Paths were searched with the potential PET-MAD (PET-MAD-S 1.6, learned from r²SCAN without spin), with D3(BJ) added. From 2 choices of reacting atoms it relaxed 107 poses with the bonds half made, tried to climb from 22 of them to saddles, and drove the bonds from 10 other starts, and found 5 paths, repeats included. The choices were of these sorts: the two bonds swap partners; the molecule's Si atom gives one of its own H atoms to the leaving group, and takes the surface's. 4 of the lowest paths were then tried in DFT. The record gives one that runs downhill from the gas if there is one, and otherwise the lowest, preferring those without side reactions. Each saddle has a negative curvature in DFT, and was followed down on both sides. A lower path, or another reaction altogether, may exist. Any barrier between the gas and the path's start wasn't searched for in DFT.", "clusters": "A value “on a cluster” is the slab's in ωB97M-V, plus the named method's less ωB97M-V's on H14Ge4Si, which is cut from each structure around the reacting atoms, with H on its 8 cut bonds. A gas is its own cluster. Those runs are our DFT code's, all-electron and scalar-relativistic, with the functionals in x2c-TZVPPall with added diffuse functions, and with no counterpoise correction. CCSD(T) is on restricted Hartree–Fock orbitals, with a frozen core and frozen natural orbitals, in x2c-TZVPPall, and MP2 adds the step to x2c-QZVPPall with diffuse functions, without extrapolating. Whatever the cluster leaves out, such as most of a molecule's binding by dispersion, stays the hybrid's. As a test of the cut, the change from r²SCAN+rVV10 to ωB97M-V in the barrier differs by 0.01 eV between cluster and slab, or 1% of that value.", "zero_point_terms": "They are harmonic, from the vibrations of 11 atoms at and around the reacting bonds, with all the others held. Each is for r²SCAN+rVV10's own states, and needn't suit a method whose value is between others.", "warnings": "The optimiser's points go through the program's interface for dynamics, which can warn of a trajectory's energy whenever the search jumps to an unrelated structure. A real change of electronic state at a given structure shows against its single point, and is then listed as a doubt."}, "known_errors": ["This sort of step hasn't been checked against measurements. Where 17 of our saddles' energies from the gas were set against experiments, mostly for small molecules on silicon and metals, r²SCAN+rVV10 was off by 0.38 eV on average (70% of their mean size), and too low in 16. On the same structures the error was 0.30 eV (55%) in rev-vdW-DF2, 0.28 eV (51%) in RPBE.", "In 94 random steps of this kind, a second search with two to four times the tries found a path more than 0.1 eV lower, or one with no barrier, in 6, where barriers averaged 1.0 eV. Six slower ones hadn't ended, and neither search can find a mechanism that wasn't among its routes.", "On our structures, mostly of non-metals, VASP's single points repeated 133 of r²SCAN+rVV10's barriers to 0.008 eV on average (1% of their mean size), and 159 reaction energies to 0.012 eV (1%). A finer k-mesh moved such values by under 0.01 eV on average (under 1%), and by 0.17 eV at most.", "Energies are electronic ones, extrapolated to no smearing, with no zero-point, thermal or entropy terms and no spin–orbit coupling. They hold for this slab and coverage, and the slab's size wasn't varied for this case."], "reacting_bonds": {"site_and_mechanism": "the molecule's Si atom gives one of its own H atoms to the leaving group, and takes the surface's", "bonds_to_form": ["Si161–Ge11", "Si161–H159", "H163–H162"], "bonds_to_break": ["Si161–H162", "Si161–H163", "Ge11–H159"]}, "outcome": "One saddle was found on the path.", "values": [{"quantity": "barrier", "definition": "The energy of the saddle less that of the adsorbed complex. The path itself starts 0.06 eV above the latter, and no barrier between those two was calculated.", "eV": {"r²SCAN+rVV10": 2.4, "CCSD(T) on a cluster": 2.63, "HSE06-D3(BJ)": 2.47, "rev-vdW-DF2": 2.29, "RPBE": 2.21, "ωB97M-V": 2.57}, "agreement": "The slab's 4 methods with dispersion span 0.28 eV, or 12% of r²SCAN+rVV10's value.", "zero_point_term_to_add_eV": {"r²SCAN+rVV10": -0.13}}, {"quantity": "saddle's energy from the gas", "definition": "The energy of the saddle less that of the reactants apart. It's negative where the saddle lies below the gas's level.", "eV": {"r²SCAN+rVV10": 2.19, "CCSD(T) on a cluster": 2.36, "HSE06-D3(BJ)": 2.15, "rev-vdW-DF2": 2.1, "RPBE": 2.38, "ωB97M-V": 2.3}, "agreement": "The slab's 4 methods with dispersion agree on the sign, and span 0.20 eV, or 9% of r²SCAN+rVV10's value. RPBE, without dispersion, has the same sign as r²SCAN+rVV10.", "zero_point_term_to_add_eV": {"r²SCAN+rVV10": -0.09}}, {"quantity": "reverse barrier", "definition": "The energy of the saddle less that of the path's end.", "eV": {"r²SCAN+rVV10": 2.51, "CCSD(T) on a cluster": 2.68, "HSE06-D3(BJ)": 2.6, "rev-vdW-DF2": 2.44, "RPBE": 2.42, "ωB97M-V": 2.58}, "agreement": "The slab's 4 methods with dispersion span 0.16 eV, or 6% of r²SCAN+rVV10's value.", "zero_point_term_to_add_eV": {"r²SCAN+rVV10": -0.05}}, {"quantity": "largest rise", "definition": "Each method's own largest rise from one state to a later one, between the reactants and the products, among the states that it calculated. In r²SCAN+rVV10 it's from the adsorbed complex to the saddle.", "eV": {"r²SCAN+rVV10": 2.4, "CCSD(T) on a cluster": 2.63, "HSE06-D3(BJ)": 2.47, "rev-vdW-DF2": 2.29, "RPBE": 2.38, "ωB97M-V": 2.57}, "agreement": "The slab's 4 methods with dispersion span 0.28 eV, or 12% of r²SCAN+rVV10's value.", "zero_point_term_to_add_eV": {"r²SCAN+rVV10": -0.13}}, {"quantity": "adsorption energy", "definition": "The energy of the adsorbed complex less that of the reactants apart. It's negative where the gas binds, before it reacts. Only places near the reacting sites were searched.", "eV": {"r²SCAN+rVV10": -0.21, "CCSD(T) on a cluster": -0.27, "HSE06-D3(BJ)": -0.31, "rev-vdW-DF2": -0.19, "RPBE": 0.17, "ωB97M-V": -0.28}, "agreement": "The slab's 4 methods with dispersion agree on the sign, and span 0.12 eV, or 57% of r²SCAN+rVV10's value. RPBE, without dispersion, has the opposite sign to r²SCAN+rVV10.", "zero_point_term_to_add_eV": {"r²SCAN+rVV10": 0.04}}, {"quantity": "reaction energy", "definition": "The energy of the products apart less that of the reactants apart. It's negative where the step releases energy. The surface after was relaxed from this path's end, and may not be in its lowest form.", "eV": {"r²SCAN+rVV10": -0.3, "CCSD(T) on a cluster": -0.28, "HSE06-D3(BJ)": -0.39, "rev-vdW-DF2": -0.33, "RPBE": -0.12, "ωB97M-V": -0.24}, "agreement": "The slab's 4 methods with dispersion agree on the sign, and span 0.15 eV, or 50% of r²SCAN+rVV10's value. RPBE, without dispersion, has the same sign as r²SCAN+rVV10.", "zero_point_term_to_add_eV": {"r²SCAN+rVV10": -0.09}}, {"quantity": "reaction energy before anything leaves", "definition": "The energy of the path's end less that of the reactants apart.", "eV": {"r²SCAN+rVV10": -0.32, "CCSD(T) on a cluster": -0.32, "HSE06-D3(BJ)": -0.44, "rev-vdW-DF2": -0.35, "RPBE": -0.04, "ωB97M-V": -0.28}, "agreement": "The slab's 4 methods with dispersion agree on the sign, and span 0.16 eV, or 50% of r²SCAN+rVV10's value. RPBE, without dispersion, has the same sign as r²SCAN+rVV10.", "zero_point_term_to_add_eV": {"r²SCAN+rVV10": -0.04}}, {"quantity": "desorption energy of what leaves", "definition": "The energy of the products apart less that of the path's end. It includes the surface's relaxation afterwards, and no barrier to it was searched for.", "eV": {"r²SCAN+rVV10": 0.02, "CCSD(T) on a cluster": 0.04, "HSE06-D3(BJ)": 0.05, "rev-vdW-DF2": 0.02, "RPBE": -0.08, "ωB97M-V": 0.05}, "agreement": "The slab's 4 methods with dispersion agree on the sign, and span 0.03 eV.", "zero_point_term_to_add_eV": {"r²SCAN+rVV10": -0.06}}], "rate_constants": {"about": "log₁₀ of rates in s⁻¹ over one saddle at one site, by harmonic transition-state theory. Each takes its method's energies, and r²SCAN+rVV10's quantum vibrations of the atoms that the zero-point terms cover, with those under 50 cm⁻¹ raised to that. The spread is that of the methods with dispersion. It isn't the whole error, since tunnelling, other paths, anharmonic motion and the other atoms' entropy are left out. None is given where a barrier is too low for the theory, or from a molecule that the method binds by under 3kT. They haven't been checked against measurements, and aren't rates of growth or etching.", "tables": [{"of": "From the gas over the saddle. It's for a free site and an ideal gas at 1 Torr, and holds while adsorbed molecules mostly desorb again. None is given where they would mostly fill the site.", "rates": [{"celsius": 300, "log10_per_second": {"r²SCAN+rVV10": -13.8, "CCSD(T) on a cluster": -15.3, "HSE06-D3(BJ)": -13.5, "rev-vdW-DF2": -13.0, "RPBE": -15.5, "ωB97M-V": -14.7}, "spread_in_decades": 2.3}, {"celsius": 400, "log10_per_second": {"r²SCAN+rVV10": -10.9, "CCSD(T) on a cluster": -12.1, "HSE06-D3(BJ)": -10.6, "rev-vdW-DF2": -10.2, "RPBE": -12.3, "ωB97M-V": -11.7}, "spread_in_decades": 1.9}, {"celsius": 500, "log10_per_second": {"r²SCAN+rVV10": -8.7, "CCSD(T) on a cluster": -9.8, "HSE06-D3(BJ)": -8.5, "rev-vdW-DF2": -8.1, "RPBE": -10.0, "ωB97M-V": -9.4}, "spread_in_decades": 1.7}]}, {"of": "From the adsorbed complex over the saddle. The molecule can desorb instead, so this doesn't rank gases by how readily they react.", "rates": [{"celsius": 300, "log10_per_second": {"r²SCAN+rVV10": -6.4, "CCSD(T) on a cluster": -8.4, "HSE06-D3(BJ)": -7.0, "rev-vdW-DF2": -5.4, "RPBE": null, "ωB97M-V": -7.9}, "spread_in_decades": 3.0}, {"celsius": 400, "log10_per_second": {"r²SCAN+rVV10": null, "CCSD(T) on a cluster": -5.0, "HSE06-D3(BJ)": -3.8, "rev-vdW-DF2": null, "RPBE": null, "ωB97M-V": -4.6}}, {"celsius": 500, "log10_per_second": {"r²SCAN+rVV10": null, "CCSD(T) on a cluster": -2.6, "HSE06-D3(BJ)": -1.5, "rev-vdW-DF2": null, "RPBE": null, "ωB97M-V": -2.2}}]}]}, "states": {"about": "All of these are r²SCAN+rVV10's, unless a key names another method. An atom's number is its place in the cell, and a bonded neighbour is any atom within about 1.3 times the sum of the covalent radii, which at a saddle can be a mere contact. Energies count from the surface before the step, with any arriving gas far away. An imaginary wavenumber is from DFT's curvature along a direction that the optimiser's model gave, so its size is a lower limit. Stiff vibrations are the harmonic ones above 1300 cm⁻¹, of the atoms around the reacting bonds alone. Bader's charges are left out where their basins were doubtful, and on a slab with covalent bonds between like atoms, where their signs can mislead. Löwdin's are on another scale, and are too positive by the electrons that their orbitals miss, as their mean shows. A slab's gap and edges are those of the whole thin slab at its k-points, surface states and underside included, so they aren't the material's own. Those points omit Γ, so they can overstate even the slab's gap, and serve only to compare states. Where a molecule has no bound empty level, its LUMO is a state of its box. The dipole is the whole cell's, and is positive where its positive end is on top.", "in_order": [{"state": "the surface before the step", "is": "a minimum", "lengths_Å": {"Ge11–H159": 1.54}, "stiff_vibrations_per_cm": [2048, 2054], "bonded_neighbours_Å": {"Ge11": "H159 1.54, Ge23 2.45, Ge27 2.45, Ge12 2.50", "H159": "Ge11 1.54"}, "loewdin_charges_e": {"Ge11": 0.1, "H159": -0.02, "mean of all atoms": 0.03}, "gap_eV": {"r²SCAN+rVV10": 1.78, "HSE06-D3(BJ)": 2.17}, "band_edges_from_the_vacuum_eV": {"r²SCAN+rVV10": {"highest_filled": -5.12, "lowest_empty": -3.34}, "HSE06-D3(BJ)": {"highest_filled": -5.29, "lowest_empty": -3.12}}, "dipole_e_Å": 0.2}, {"state": "the arriving gas", "is": "a molecule of SiH₄", "lengths_Å": {"H163–H162": 2.42, "Si161–H162": 1.48, "Si161–H163": 1.48}, "stiff_vibrations_per_cm": [2237, 2242, 2243, 2244], "bonded_neighbours_Å": {"Si161": "H164 1.48, H163 1.48, H162 1.48, H165 1.48", "H162": "Si161 1.48", "H163": "Si161 1.48"}, "loewdin_charges_e": {"Si161": 0.56, "H162": -0.08, "H163": -0.08, "mean of all atoms": 0.05}, "homo_lumo_gap_eV": {"r²SCAN+rVV10": 8.81, "HSE06-D3(BJ)": 9.0}}, {"state": "the adsorbed complex", "is": "a minimum off the path, the lowest that was found with the gas whole, which may lie at another site", "energy_eV": -0.21, "lengths_Å": {"H163–H162": 2.42, "Si161–H162": 1.48, "Si161–H163": 1.48, "Si161–H159": 2.97, "Si161–H154": 3.04}, "stiff_vibrations_per_cm": [2048, 2054, 2214, 2230, 2235, 2238], "bonded_neighbours_Å": {"H154": "Ge10 1.54", "H159": "Ge11 1.54", "Si161": "H162 1.48, H165 1.48, H163 1.48, H164 1.49", "H162": "Si161 1.48", "H163": "Si161 1.48"}, "loewdin_charges_e": {"H154": -0.03, "H159": -0.03, "Si161": 0.53, "H162": -0.08, "H163": -0.07, "mean of all atoms": 0.03}, "gap_eV": {"r²SCAN+rVV10": 1.78, "HSE06-D3(BJ)": 2.17}, "dipole_e_Å": 0.2}, {"state": "the path's start", "is": "a minimum", "energy_eV": -0.15, "lengths_Å": {"Si161–Ge11": 4.06, "Si161–H159": 3.08, "H163–H162": 2.42, "Si161–H162": 1.48, "Si161–H163": 1.48, "Ge11–H159": 1.54}}, {"state": "the saddle", "is": "a saddle", "energy_eV": 2.19, "lengths_Å": {"Si161–Ge11": 3.71, "Si161–H159": 2.83, "H163–H162": 1.15, "Si161–H162": 1.52, "Si161–H163": 1.65, "Ge11–H159": 1.54}, "angles_deg": {"H162–Si161–Ge11": 142, "H163–Si161–Ge11": 175, "H159–Ge11–Si161": 45, "H162–Si161–H159": 164, "H163–Si161–H159": 153, "Ge11–H159–Si161": 113, "Si161–H162–H163": 75, "Si161–H163–H162": 63}, "imaginary_wavenumber_per_cm": 1055, "stiff_vibrations_per_cm": [1668, 2024, 2059, 2128, 2209, 2231], "bonded_neighbours_Å": {"Ge11": "H159 1.54, Ge27 2.45, Ge23 2.45, Ge12 2.50", "H159": "Ge11 1.54", "Si161": "H164 1.48, H165 1.48, H162 1.52, H163 1.65", "H162": "Si161 1.52", "H163": "Si161 1.65"}, "loewdin_charges_e": {"Ge11": 0.09, "H159": -0.03, "Si161": 0.14, "H162": 0.08, "H163": 0.11, "mean of all atoms": 0.03}, "gap_eV": {"r²SCAN+rVV10": 1.77, "HSE06-D3(BJ)": 2.16}, "dipole_e_Å": 0.23}, {"state": "the path's end", "is": "a minimum", "energy_eV": -0.32, "lengths_Å": {"Si161–Ge11": 2.38, "Si161–H159": 1.49, "H163–H162": 0.74, "Si161–H162": 3.61, "Si161–H163": 3.27, "Ge11–H159": 3.18}, "stiff_vibrations_per_cm": [2054, 2193, 2208, 2215, 4388], "bonded_neighbours_Å": {"Ge11": "Si161 2.38, Ge27 2.45, Ge23 2.46, Ge12 2.50", "H159": "Si161 1.49", "Si161": "H165 1.49, H164 1.49, H159 1.49, Ge11 2.38", "H162": "H163 0.74", "H163": "H162 0.74"}, "loewdin_charges_e": {"Ge11": -0.03, "H159": -0.07, "Si161": 0.43, "H162": 0.03, "H163": 0.04, "mean of all atoms": 0.03}, "gap_eV": {"r²SCAN+rVV10": 1.77, "HSE06-D3(BJ)": 2.17}, "dipole_e_Å": 0.21}, {"state": "the surface after the step", "is": "a minimum", "lengths_Å": {"Si161–Ge11": 2.37, "Si161–H159": 1.49, "Ge11–H159": 3.21}, "stiff_vibrations_per_cm": [2042, 2202, 2214, 2215], "bonded_neighbours_Å": {"Ge11": "Si161 2.37, Ge23 2.45, Ge27 2.45, Ge12 2.50", "H159": "Si161 1.49", "Si161": "H164 1.49, H165 1.49, H159 1.49, Ge11 2.37"}, "loewdin_charges_e": {"Ge11": -0.03, "H159": -0.07, "Si161": 0.44, "mean of all atoms": 0.03}, "gap_eV": {"r²SCAN+rVV10": 1.78, "HSE06-D3(BJ)": 2.17}, "band_edges_from_the_vacuum_eV": {"r²SCAN+rVV10": {"highest_filled": -5.11, "lowest_empty": -3.33}, "HSE06-D3(BJ)": {"highest_filled": -5.29, "lowest_empty": -3.12}}, "dipole_e_Å": 0.2}, {"state": "the leaving gas", "is": "a molecule of H₂", "lengths_Å": {"H163–H162": 0.74}, "stiff_vibrations_per_cm": [4427], "bonded_neighbours_Å": {"H162": "H163 0.74", "H163": "H162 0.74"}, "loewdin_charges_e": {"H162": 0.04, "H163": 0.04, "mean of all atoms": 0.04}, "homo_lumo_gap_eV": {"r²SCAN+rVV10": 10.91, "HSE06-D3(BJ)": 11.48}}]}, "structures": {"about": "Positions in Å of the reacting groups and the atoms that hold them, with the vacuum along +z. The slab is periodic in its plane, so two bonded atoms may be printed a cell apart. The minima and saddles are r²SCAN+rVV10's.", "the path's start": "Ge11 8.75 8.01 15.33; Ge12 11.25 8.01 15.34; Ge23 8.12 6.00 14.08; Ge27 8.12 10.00 14.06; H159 8.20 8.03 16.77; Si161 9.57 6.34 18.95; H162 10.03 5.95 17.59; H163 10.33 5.58 19.96; H164 9.79 7.79 19.14; H165 8.12 6.03 19.08", "the saddle": "Ge11 8.75 8.02 15.33; Ge12 11.25 8.01 15.34; Ge23 8.12 6.00 14.09; Ge27 8.12 10.01 14.06; H159 8.18 8.06 16.76; Si161 9.55 6.34 18.55; H162 10.46 5.28 19.15; H163 9.88 5.72 20.04; H164 9.92 7.63 19.20; H165 8.16 5.97 18.91", "the path's end": "Ge11 8.73 8.01 15.35; Ge12 11.23 8.01 15.33; Ge23 8.12 6.01 14.07; Ge27 8.13 10.00 14.05; H159 6.55 9.01 17.45; Si161 7.75 8.13 17.52; H162 10.36 5.71 18.15; H163 10.07 6.15 18.68; H164 8.70 8.70 18.51; H165 7.32 6.78 17.98"}, "run_times": ["relaxations with the learned potential PET-MAD and D3(BJ) (160 atoms): 31 s on 8 vCPUs (AMD EPYC).", "search for the step's paths with the learned potential PET-MAD and D3(BJ) (165 atoms): 6,367 s on 16 vCPUs (AMD EPYC).", "r²SCAN+rVV10 relaxation in our DFT code, with the learned potential PET-MAD choosing the steps, 4 runs (160 to 165 atoms): 110 to 443 s each on 16 vCPUs (AMD EPYC, Intel Xeon).", "r²SCAN+rVV10 single point in our DFT code, with a search for lower electronic states, 7 runs (160 to 165 atoms): 307 to 864 s each on 16 vCPUs (AMD EPYC, Intel Xeon).", "r²SCAN+rVV10 relaxation of a molecule in our DFT code, with the learned potential PET-MAD choosing the steps, 2 runs (2 to 5 atoms): 19 to 38 s each on 8 vCPUs (AMD EPYC, Intel Xeon).", "r²SCAN+rVV10 single point of a molecule in our DFT code, with a search for lower electronic states, 2 runs (2 to 5 atoms): 20 to 23 s each on 8 vCPUs (AMD EPYC, Intel Xeon).", "r²SCAN+rVV10 search for saddles and their ends in our DFT code, with the learned potential PET-MAD choosing the steps (165 atoms): 3,596 s on 16 vCPUs (AMD EPYC).", "rev-vdW-DF2 single point of a molecule in our DFT code, with a search for lower electronic states, 2 runs (2 to 5 atoms): 10 s each on 8 vCPUs (AMD EPYC).", "RPBE single point of a molecule in our DFT code, with a search for lower electronic states, 2 runs (2 to 5 atoms): 6 s each on 8 vCPUs (AMD EPYC).", "HSE06-D3(BJ) single point of a molecule in our DFT code, with a search for lower electronic states, 2 runs (2 to 5 atoms): 10 to 15 s each on 8 vCPUs (AMD EPYC).", "ωB97M-V single point of a molecule in our DFT code, with a search for lower electronic states, 2 runs (2 to 5 atoms): 27 to 37 s each on 8 vCPUs (AMD EPYC).", "rev-vdW-DF2 single point in our DFT code, with a search for lower electronic states (160 atoms): 220 s on 16 vCPUs (AMD EPYC).", "RPBE single point in our DFT code, with a search for lower electronic states (160 atoms): 227 s on 16 vCPUs (AMD EPYC).", "HSE06-D3(BJ) single point in our DFT code, with a search for lower electronic states (160 atoms): 1,156 s on 32 vCPUs (Intel Xeon).", "ωB97M-V single point in our DFT code, with a search for lower electronic states (160 atoms): 4,392 s on 32 vCPUs (AMD EPYC).", "rev-vdW-DF2 single points on 4 structures in our DFT code, with a search for lower electronic states (165 atoms): 777 s on 16 vCPUs (AMD EPYC).", "RPBE single points on 4 structures in our DFT code, with a search for lower electronic states (165 atoms): 1,262 s on 16 vCPUs (Intel Xeon).", "HSE06-D3(BJ) single points on 4 structures in our DFT code, with a search for lower electronic states (165 atoms): 4,366 s on 32 vCPUs (AMD EPYC).", "ωB97M-V single points on 4 structures in our DFT code, with a search for lower electronic states (165 atoms): 32,471 s on 32 vCPUs (Intel Xeon).", "r²SCAN+rVV10 force constants by finite differences in our DFT code, 5 runs (160 to 165 atoms): 995 to 4,876 s each on 16 vCPUs (AMD EPYC, Intel Xeon).", "r²SCAN+rVV10 force constants by finite differences in our DFT code, 2 runs (2 to 5 atoms): 48 to 89 s each on 8 vCPUs (AMD EPYC, Intel Xeon).", "single points of a molecule or a capped cluster in HSE06-D3(BJ), ωB97M-V, r²SCAN+rVV10, in a triple-zeta basis, in our DFT code, 7 runs (2 to 19 atoms): 3 to 13 s each on 8 vCPUs (AMD EPYC).", "CCSD(T) of a molecule or a capped cluster in a triple-zeta basis, with MP2 in a quadruple-zeta one, in our DFT code, 5 runs (14 to 19 atoms): 48 to 247 s each on 16 vCPUs (AMD EPYC, Intel Xeon).", "CCSD(T) of a molecule or a capped cluster in a triple-zeta basis, with MP2 in a quadruple-zeta one, in our DFT code, 2 runs (2 to 5 atoms): 3 to 4 s each on 8 vCPUs (AMD EPYC)."]}